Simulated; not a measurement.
{"formula": "Ca2GaSi3", "space_group": "Imm2", "property": "optical response and colour of a metal", "method": {"name": "r²SCAN", "program": "dft", "known_error": "In our tests on 21 metals, its reflectance near 633 nm missed the measured one by 4 percentage points in the median, but by 19 to 28 in copper, TiN and AuAl₂, and in an earlier test by 38 in VN."}, "notes": ["The spectrum is that of independent particles, without local fields or spin–orbit coupling. The free electrons' damping isn't calculated, but taken as 0.1 eV. The transitions between bands are smeared by 0.1 eV, and their lifetimes, which would smooth peaks and dips, are left out.", "A reflectance is a flat surface's at normal incidence, and the colour is that of its mirror reflection in daylight. They and ε are means over polarisations. The film is free-standing and has that mean ε, and the sunlight is AM1.5G. The sphere is far smaller than the wavelength, and a value for a range is a mean over photon energy. The dip is the lowest clear local minimum from 390 to 750 nm, and its place is only rough.", "The lowest plasmon is taken as the first energy at which ε₁ rises through zero with an ε₂ under 2, or under 5 if that zero is sharp. The strongest peak of energy loss can lie far higher. Over 8 eV ε₁ often grazes zero, so the plasmon can be many eV wide, and another zero could have counted. Its energy hasn't been tested against measurement."], "structure": {"cell": {"a": 4.181, "b": 4.246, "c": 13.983}, "sites": [["Ca", "2a", 0, 0, 0], ["Ca", "2b", 0, 0.5, 0.245], ["Ga", "2a", 0, 0, 0.4144], ["Si", "2a", 0, 0, 0.5838], ["Si", "2b", 0, 0.5, 0.663], ["Si", "2b", 0, 0.5, 0.8277]], "relaxed_in": "r²SCAN", "starting_structure": "a calculated one from the Alexandria database"}, "values": {"unscreened_plasma_energy_of_free_electrons_eV": 4.29, "least_unscreened_plasma_energy_over_polarisations_eV": 3.55, "polarisation_of_plasmon_and_onset": "along b", "lowest_plasmon_eV": 14.4, "interband_onset_eV": null, "reflectance_percent": {"450 nm": 40, "550 nm": 39, "633 nm": 46, "650 nm": 48}, "permittivity_at_633_nm": {"ε1": -0.68, "ε2": 10}, "dip_in_reflectance": {"wavelength_nm": 530, "reflectance_percent": 39}, "interband_ε2": {"0.5 eV": 33, "0.75 eV": 30, "1 eV": 26, "1.25 eV": 21, "1.5 eV": 17, "2 eV": 9.8, "3 eV": 13, "5 eV": 7.6}, "plasmonic_quality_−ε1/ε2_at_633_nm": 0.07, "colour_CIELAB": {"L*": 70, "a*": 5, "b*": 0, "C*": 5}, "sunlight_absorbed_by_an_opaque_piece_percent": 47, "daylight_through_a_10_nm_film_percent": 41, "width_of_hyperbolic_range_eV": 0.0, "absorption_of_a_small_sphere_in_water_um2_per_um3": {"400 to 700 nm": 18, "700 to 1350 nm": 7.1}, "mean_interband_ε2_from_800_to_2500_nm": 25}, "ground_state": {"method": "r²SCAN", "program": "dft", "energy_above_hull_meV_per_atom": 18, "magnetic_order": "none"}, "notes_on_the_results": {"notes": ["The free electrons' plasma energy is 4.29 eV (4.0 along a, 5.1 along b and 3.5 along c). The plasmon is given for light polarised along b, where the crystal conducts best. That polarisation's ε₁ first rises through zero at 2.63 eV, but with an ε₂ of 7.0 that is too damped to count as a plasmon. The lowest zero that is sharp, or has little loss, is the plasmon at 14.40 eV.", "Up to 8 eV, the mean ε₂ of the transitions between bands has a local peak of 15 at 3.7 eV. For light polarised along b, the ε₂ of the transitions between bands is already over 1 at 0.3 eV, the lowest energy that is looked at, so no onset is given. A clear window, in which it stays under 1 just above the plasmon, is looked for only where the plasmon lies under 5 eV.", "At 633 nm, by axis, ε is 3.2 + 6.9i along a, −6.6 + 8.1i along b and 1.4 + 16i along c. Depending on the polarisation, it reflects 30% along a, 61% along b and 48% along c, a contrast of 31 points.", "The absorption of a small sphere of it in water has no strong, clear peak between 0.5 and 5 eV, but rises to 69 μm² per μm³ by 5 eV. The sphere's plasmon needs ε₁ near −3.5 and a small ε₂.", "From 0.56 eV to 2.62 eV, ε₁ is negative for one polarisation and positive for another, and that is the widest of several such stretches. But to count as hyperbolic it has to be larger in size than ε₂ in both, and no such range is 0.05 eV wide. Within that stretch it comes nearest at 2.05 eV, where ε is 4.2 + 6.6i along a, −5.0 + 7.7i along b and 2.8 + 15i along c."]}, "run_times": {"this_property": ["r²SCAN single point with independent-particle optics (6 atoms, 480 k-points, 46 empty bands, k·p interpolation between the k-points): 14 min on 4 vCPUs (AMD EPYC)."]}}